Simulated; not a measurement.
{"formula": "Cs2SbHCl6", "space_group": "Cm", "property": "orbital make-up of the electronic states", "method": {"name": "r²SCAN+rVV10, with Löwdin's projections of the states", "program": "our DFT code", "known_error": "In our tests on 61 crystals, our DFT code and VASP agreed within 0.05 eV on a centre and 1 point on a share nine times in ten, but another choice of orbitals often changes a share by 10 to 60% of itself, and typically moves a centre by 0.1 eV, or by 0.3 for an early metal's d and 0.7 for a metal's p."}, "notes": ["Our DFT code projects the states on free atoms' orbitals, made orthogonal by Löwdin's method, and our own script averages over energy, so counts and shares are approximate.", "A shell's centre is the mean energy of the middle 80% of its filled states, over all its element's atoms, and its marks are the means around their 10% and 90% points. Its count includes its share of the bonds, so a formally empty shell has one too.", "Energies are from the valence-band top, and states are counted down to −12 eV, or −17 for Cs 5p, Sb 5s, Sb 5p and Cl 3p. A shell may have gaps between its marks, so its centre is a mean and needn't be a level. Weight in a distant band can pull a mark far out, and the centre too.", "The shares of the highest filled and the lowest empty state are means over any states that are degenerate with them. Those within 0.3 eV can differ, since a flatter band nearby can outweigh that state.", "The rest of the states lies in shells that aren't named, such as most elements' outer s, or in no orbital, as between the atoms. Most metals' empty p shells aren't projected on, so their neighbours' counts and shares take in part of that weight.", "The empty d shell of Cs isn't projected on, so the other atoms' shares take in part of that weight.", "These states are calculated without spin–orbit coupling, which would split Cs 5p and Sb 5p.", "The remaining notes are on the crystal's structure and ground state.", "The gap of a halide in r²SCAN+rVV10 is typically 25 to 35% too narrow, by our tests."], "caution": "The crystal's structure or ground state is in some doubt; see the notes after the results.", "structure": {"cell": {"a": 10.268, "b": 11.008, "c": 7.199, "beta": 133.99}, "sites": [["Cs", "4b", 0, 0.2443, 0], ["Sb", "2a", 0.4958, 0, 0.4963], ["H", "2a", 0.7966, 0, 0.2969], ["Cl", "2a", 0.266, 0, 0.0222], ["Cl", "2a", 0.2683, 0, 0.5165], ["Cl", "2a", 0.7891, 0, 0.4982], ["Cl", "2a", 0.7857, 0, 0.0647], ["Cl", "4b", 0.497, 0.238, 0.497]], "relaxed_in": "r²SCAN+rVV10", "starting_structure": "a calculated one from the Alexandria database"}, "values": {"filled_shells": {"Cs 5p": {"electrons_per_atom": 6.0, "centre_eV": -7.13, "lower_mark_eV": -7.2, "upper_mark_eV": -7.0}, "Sb 5s": {"electrons_per_atom": 1.9, "centre_eV": -7.23, "lower_mark_eV": -12.8, "upper_mark_eV": -0.3}, "Sb 5p": {"electrons_per_atom": 2.0, "centre_eV": null, "lower_mark_eV": null, "upper_mark_eV": -2.7}, "H 1s": {"electrons_per_atom": 0.5, "centre_eV": -6.19, "lower_mark_eV": -6.7, "upper_mark_eV": -5.4}, "Cl 3p": {"electrons_per_atom": 5.5, "centre_eV": -2.38, "lower_mark_eV": -4.7, "upper_mark_eV": -1.4}}, "shares_within_0.3_eV_of_the_valence_band_top_percent": {"Cl 3p": 73, "Sb 5s": 21, "Sb 5p": 4, "the rest": 1}, "shares_within_0.3_eV_of_the_conduction_band_bottom_percent": {"Sb 5p": 54, "Cl 3p": 24, "H 1s": 5, "Sb 5s": 3, "the rest": 15}, "shares_of_the_highest_filled_state_percent": {"Cl 3p": 73, "Sb 5s": 22, "Sb 5p": 4, "the rest": 1}, "shares_of_the_lowest_empty_state_percent": {"Sb 5p": 52, "Cl 3p": 23, "H 1s": 6, "Sb 5s": 3, "the rest": 16}}, "ground_state": {"method": "r²SCAN+rVV10", "program": "our DFT code", "energy_above_hull_meV_per_atom": 12, "magnetic_order": "none"}, "notes_on_the_results": {"notes": ["Part of Sb 5p lies far down, among the s bands, which pull its lower mark down to −14.8 eV, and can pull its centre too, which comes out at −5.36 eV, so neither is given as a value.", "The highest energy at which Cs 5p holds most of the states is −7.02 eV, and the next band begins 0.70 eV above that.", "The remaining notes are on the crystal's structure and ground state.", "The crystal's relaxation moved far from the starting structure."]}, "run_times": {"this_property": ["Our DFT code, r²SCAN+rVV10 single point with density of states (10 atoms, 5×5×5 k-mesh, 10×10×10 k-mesh for the density of states): 77 s on 16 vCPUs (Intel Xeon)."]}}